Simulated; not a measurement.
{"formula": "AlGe", "space_group": "Cmc2_1", "property": "relaxed structure and formation energy", "method": {"name": "r²SCAN", "program": "dft", "known_error": "On alloys and other crystals with few anions or none in our tests, it missed measured formation enthalpies by 0.05 eV per atom and volumes by 1.5% on average. Its competing phases and elements may have used any of our builds. Put on one zero, their energies agreed within 0.13 meV per atom in nine of ten, but about one magnetic run in fifty ended in another state."}, "notes": ["A learned potential took the relaxation's first steps, and DFT finished it. No distortion of lower symmetry was looked for, except any that an order of spins or orbitals brings, so the crystal may be unstable against one.", "The hull is built from a list of measured and predicted phases of these elements, in the same method. Most of those were relaxed by a learned potential and then loosely by DFT, which in a few left the potential's cell as it was.", "The states at the Fermi level are averaged over about 0.1 eV.", "The formation energy is relative to fcc Al and diamond Ge.", "Our list of phases has no other structure of this formula, so none was compared."], "structure": {"cell": {"a": 3.004, "b": 7.944, "c": 7.234}, "sites": [["Al", "4a", 0, 0.1482, 0], ["Ge", "4a", 0, 0.1299, 0.343]], "relaxed_in": "r²SCAN", "before_relaxation": {"source": "a calculated one from the Alexandria database", "space_group": "Cmc2_1", "cell": {"a": 3.011, "b": 8.021, "c": 7.298}, "sites": [["Al", "4a", 0, 0.1478, 0], ["Ge", "4a", 0, 0.129, 0.3423]]}}, "values": {"formation_energy_eV_per_atom": 0.07, "energy_above_hull_meV_per_atom": 70, "cohesive_energy_eV_per_atom": 3.67, "band_gap_eV": 0.0, "states_at_fermi_level_per_eV_per_atom": 0.14, "unenhanced_sommerfeld_coefficient_mJ_per_K2_per_mol_of_atoms": 0.33, "density_g_per_cm3": 3.83, "volume_Å3_per_atom": 21.58, "magnetic_order": "none", "dimensions_of_bonding": 3, "is_polar": true, "nearest_neighbours_Å": {"Al–Ge": 2.48}, "neighbours": {"Al": "4 Ge (1 at 2.48, 1 at 2.49 and 2 at 2.58 Å) and 2 Al at 3.00 Å", "Ge": "4 Al (1 at 2.48, 1 at 2.49 and 2 at 2.58 Å)"}, "shortest_distances_of_other_pairs_Å": {"Ge–Ge": 3.0}, "lowest_mixture_of_other_formulas": [{"formula": "Al", "share_of_atoms": 0.5}, {"formula": "Ge", "share_of_atoms": 0.5}], "energy_above_that_mixture_meV_per_atom": 70}, "notes_on_the_results": {"notes": ["No moments survive from a start with parallel spins."]}, "run_times": {"relaxation_and_ground_state": ["The learned potential PET-MAD, first guess at the structure, which DFT may not use (4 atoms): 13 s on 4 vCPUs (AMD EPYC).", "r²SCAN single point, 3 runs (4 atoms): from 6 s (108 k-points, spin-polarised) to 9 s (384 k-points, spin-polarised, light settings) on 4 vCPUs, summing to 21 s.", "r²SCAN relaxation (4 atoms, 450 k-points, 4 steps): 13 s on 4 vCPUs (AMD EPYC).", "r²SCAN relaxation (4 atoms, 2,520 k-points, 5 steps): 15 s on 16 vCPUs (AMD EPYC).", "r²SCAN single point with band energies (4 atoms, 600 k-points, bands at 426 k-points): 16 s on 4 vCPUs (Intel Xeon).", "Together these used 8.2 vCPU-minutes."]}}